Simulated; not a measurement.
{"formula": "Tl3OI", "space_group": "P6_3/mmc", "property": "relaxed structure and formation energy", "method": {"name": "r²SCAN+rVV10", "program": "our DFT code"}, "notes": ["A learned potential took the relaxation's first steps, and DFT finished it. No distortion of lower symmetry was looked for, except any that an order of spins or orbitals brings, so the crystal may be unstable against one.", "The values with spin–orbit coupling rest on a further run, with no atom moved. All the others leave it out. In our tests on six compounds, our DFT code and VASP differed by 0.01 eV per atom on average in the coupling's effect on the formation energy.", "The hull is built from a list of measured and predicted phases of these elements, in the same method. Most of those were relaxed by a learned potential and then loosely by DFT, which in a few left the potential's cell as it was.", "Without spin–orbit coupling, which lowers free atoms of Tl, Pb, Bi and Po, the cohesive energy is too high.", "The formation energy is relative to hcp Tl, O₂ molecules and solid I₂.", "Our list of phases has no other structure of this formula, so none was compared.", "The gap in r²SCAN+rVV10 is typically 20 to 30% too narrow, by our tests.", "With spin–orbit coupling a gap in r²SCAN+rVV10 is usually too narrow, so it needn't be nearer the real one than the gap without."], "structure": {"cell": {"a": 7.179, "c": 6.392}, "sites": [["Tl", "6h", 0.8401, 0.6802, 0.25], ["O", "2a", 0, 0, 0], ["I", "2c", "1/3", "2/3", 0.25]], "relaxed_in": "r²SCAN+rVV10", "before_relaxation": {"source": "a calculated one, made by putting other elements into a structure from the Materials Project or the Crystallography Open Database and relaxing it with the learned potential PET-OMat", "space_group": "P6_3/mmc", "cell": {"a": 7.406, "c": 6.583}, "sites": [["Tl", "6h", 0.8426, 0.6852, 0.25], ["O", "2a", 0, 0, 0], ["I", "2c", "1/3", "2/3", 0.25]]}}, "values": {"formation_energy_eV_per_atom": -0.706, "energy_above_hull_meV_per_atom": 0, "cohesive_energy_eV_per_atom": 2.98, "band_gap_eV": 1.53, "gap_is_direct": true, "least_direct_gap_eV": 1.53, "density_g_per_cm3": 8.8, "volume_Å3_per_atom": 28.53, "magnetic_order": "none", "formation_energy_with_spin_orbit_eV_per_atom": -0.623, "band_gap_with_spin_orbit_eV": 1.3, "least_direct_gap_with_spin_orbit_eV": 1.3, "dimensions_of_bonding": 3, "is_polar": false, "nearest_neighbours_Å": {"Tl–O": 2.55, "Tl–I": 3.59}, "neighbours": {"Tl": "2 O at 2.55 Å (78° apart), 8 Tl (2 at 3.44, 2 at 3.74 and 4 at 3.76 Å) and 4 I (2 at 3.59 and 2 at 3.86 Å) [TlO₂I₄ octahedron, angles 78 to 112°]", "O": "6 Tl at 2.55 Å", "I": "12 Tl (6 at 3.59 and 6 at 3.86 Å)"}, "lowest_mixture_of_other_formulas": [{"formula": "Tl2O", "space_group": "R-3m", "share_of_atoms": 0.6, "formation_energy_eV_per_atom": -0.68, "structure_is_from": "the Materials Project"}, {"formula": "TlI", "space_group": "Cmcm", "share_of_atoms": 0.4, "formation_energy_eV_per_atom": -0.724, "structure_is_from": "the Materials Project"}], "energy_above_that_mixture_meV_per_atom": -8}, "notes_on_the_results": {"notes": ["Through its 2 O and 4 I, Tl shares faces with 8 Tl, edges with 4 Tl, and corners with 22 Tl (Tl–O/I–Tl 112 to 180°).", "The relaxed crystal is itself among the listed phases, one from Alexandria.", "No moments survive from a start with parallel spins.", "The band gap is direct, at M. The conduction bands are as low at K, to within 0.01 eV."], "on_the_method": {"known_error": "On compounds with a large volume per atom in our tests, it missed measured formation enthalpies by 0.06 eV per atom and volumes by 1.7% on average. Its competing phases and elements may have used any of our builds. Put on one zero, their energies agreed within 0.13 meV per atom in nine of ten, but about one magnetic run in fifty ended in another state."}}, "run_times": {"relaxation_and_ground_state": ["The learned potential PET-MAD, first guess at the structure, which DFT may not use (10 atoms): 13 s on 4 vCPUs (AMD EPYC).", "Our DFT code, r²SCAN+rVV10 single point, 2 runs (10 atoms): 10 s (3×3×3 k-mesh) and 14 s (4×4×4 k-mesh, spin-polarised) on 4 vCPUs (Intel Xeon).", "Our DFT code, r²SCAN+rVV10 relaxation (10 atoms, 4×4×4 k-mesh, 6 steps): 16 s on 4 vCPUs (AMD EPYC).", "Our DFT code, r²SCAN+rVV10 relaxation (10 atoms, 162 k-points, 4 steps): 8 s on 16 vCPUs (AMD EPYC).", "Our DFT code, r²SCAN+rVV10 single point with band energies, 2 runs (10 atoms, 4×4×4 k-mesh): 12 s (bands at 42 k-points) and 16 s (bands at 11 k-points) on 4 vCPUs.", "Our DFT code, r²SCAN+rVV10+SOC single point with band energies, 2 runs (10 atoms, 3×3×3 k-mesh): 7 s (bands at 8 k-points) and 9 s (with a search for the band edges over many further k-points) on 16 vCPUs (AMD EPYC).", "Together these used 12 vCPU-minutes."]}}